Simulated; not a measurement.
{"formula": "SrTi(PO4)2", "space_group": "C2/m", "property": "Bader charges", "method": {"name": "r²SCAN, with Bader's analysis of the density", "program": "our DFT code", "known_error": "In our tests on over 100 crystals, our DFT code's and VASP's mean charges of an element differed by 0.01 e in the median, and by about 0.3 e at most, in perchlorates, where our DFT code's match a calculation with all the electrons."}, "notes": ["Sites are numbered by element in the order of the structure's list, and are given only where an element's atoms differ by 0.05 e or more.", "A Bader charge is not an oxidation state: in a salt it's usually smaller, and in an alloy it also counts how the atoms share the space.", "Our own script averages the atoms' charges, and gives any maximum of the density on a bond between two like atoms of a non-metal or metalloid to those atoms.", "The remaining notes are on the crystal's structure and ground state.", "In a wide-gap oxide of Ti, V, Nb, Ta, Mo or W, the gap in r²SCAN is typically 0 to 15% below the measured edge of absorption, by our tests."], "values": {"mean_charges_e": {"Sr": 1.73, "Ti": 2.45, "P": 3.89, "O": -1.5}, "charges_of_unlike_sites_e": {"O1": -1.44, "O2": -1.57, "O3": -1.49}, "mean_basin_volumes_Å3": {"Sr": 17.8, "Ti": 6.7, "P": 2.8, "O": 15.5}}, "structure": {"cell": {"a": 8.115, "b": 5.209, "c": 7.36, "beta": 93.5}, "sites": [["Sr", "2a", 0, 0, 0], ["Ti", "2c", 0, 0, 0.5], ["P", "4i", 0.3653, 0, 0.7183], ["O", "4i", 0.228, 0, 0.5654], ["O", "4i", 0.3053, 0, 0.908], ["O", "8j", 0.0269, 0.2581, 0.308]], "relaxed_in": "r²SCAN", "starting_structure": "a calculated one from the Materials Project"}, "ground_state": {"method": "r²SCAN", "program": "our DFT code", "energy_above_hull_meV_per_atom": 0, "magnetic_order": "none"}, "run_times": {"this_property": ["Our DFT code, r²SCAN single point with Bader charges (12 atoms, 256 k-points): 23 s on 4 vCPUs (AMD EPYC)."]}}